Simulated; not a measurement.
{"formula": "Cs5TaS4Br2", "space_group": "Amm2", "property": "spin–orbit splittings at the band edges", "method": {"name": "r²SCAN with spin–orbit coupling", "program": "dft", "known_error": "In our tests on 11 semiconductors with no atom heavier than tellurium, r²SCAN's split-off energies were typically 5% under the measured ones (in Carrier and Wei, arXiv:cond-mat/0403409), while its gaps are usually too narrow, and its spin splittings have had only one test against measurement (Sakano et al., arXiv:1205.3005)."}, "notes": ["The bands, and so the gap, were made self-consistent with spin–orbit coupling, with no atom moved.", "Coordinates of k are in the reciprocal axes of the conventional cell.", "The remaining notes are on the crystal's structure and ground state.", "The gap in r²SCAN+rVV10 is typically 20 to 30% too narrow, by our tests."], "structure": {"cell": {"a": 10.5, "b": 11.51, "c": 8.182}, "sites": [["Cs", "2a", 0, 0, 0], ["Cs", "8f", 0.2701, 0.1863, 0.4577], ["Ta", "2b", 0.5, 0, 0.9363], ["S", "4c", 0.3214, 0, 0.0956], ["S", "4e", 0.5, 0.1579, 0.7692], ["Br", "4d", 0, 0.2271, 0.7131]], "relaxed_in": "r²SCAN+rVV10", "starting_structure": "a calculated one from the Alexandria database"}, "values": {"r²SCAN_gap_without_the_coupling_eV": 3.37, "r²SCAN_gap_with_the_coupling_eV": 3.35, "valence_top_at": "near k = (0, 0.58, 0.42)", "conduction_bottom_at": "zone-boundary point k = (0.5, 1, 0)", "valence_spin_splitting_meV": 3, "valence_spin_splitting_coefficient_α_eV_Å": "under 0.05", "conduction_spin_splitting_meV": 0, "conduction_spin_splitting_coefficient_α_eV_Å": "under 0.05"}, "ground_state": {"method": "r²SCAN+rVV10", "program": "dft", "energy_above_hull_meV_per_atom": 76, "magnetic_order": "none"}, "notes_on_the_results": {"notes": ["Without the coupling, the valence edge at the zone-boundary point k = (0, 0.5, 0.5) has three levels within 261 meV. With it, the second pair of levels there lies 120 meV lower than the first, and the third 265 meV lower. The closest fit to one threefold level has a split-off energy of 39 meV. That doesn't count as a value, since unrelated levels can fit so small an energy by chance.", "Without the coupling, the conduction edge isn't a threefold level that lies clear of the other bands, so it gets no split-off energy.", "Spins at the valence edge: the band's two branches lie 2.8 meV apart. The edge lies 0.078 Å⁻¹ from the zone-boundary point k = (0, 0.5, 0.5), where time reversal makes them meet, and under 1 meV higher than the band there. Near that point they have no splitting that is linear in k, or one with a coefficient under 0.05 eV Å. The fit gives about 0.022, which is too small to be resolved here.", "Spins at the conduction edge: the band's two branches lie within 1 meV of each other. Near the zone-boundary point k = (0.5, 1, 0) they have no splitting that is linear in k, or one with a coefficient under 0.05 eV Å. The fit gives about 0.027, which is too small to be resolved here."]}, "run_times": {"this_property": ["r²SCAN single point, 2 runs (12 atoms): 9 s (24 k-points) and 16 s (96 k-points) on 4 vCPUs (Intel Xeon).", "r²SCAN single point with band energies, 2 runs (12 atoms, 24 k-points): 17 s (bands at 39 k-points) and 28 s (bands at 46 k-points) on 16 vCPUs (Intel Xeon).", "r²SCAN single point with band energies (12 atoms, 24 k-points, bands at 7 k-points): 11 s on 4 vCPUs (Intel Xeon).", "r²SCAN+SOC single point with band energies (12 atoms, 24 k-points, with a search for the band edges over many further k-points): 87 s on 16 vCPUs (Intel Xeon).", "Together these used 38 vCPU-minutes."]}}